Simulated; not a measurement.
{"formula": "KAgFe2I8", "space_group": "P-3", "property": "electric field gradients and quadrupole couplings", "method": {"name": "r²SCAN+U+rVV10 (U = 2.5 eV on Fe)", "program": "dft", "known_error": "In our tests on 74 crystals, none a known magnet or with a U, 83 quadrupole couplings lay typically 10% from the measured ones, but small ones can be far off, and in four salts with nearly degenerate d orbitals Fe's Mössbauer splittings were mostly 1.6 to 3 times too large."}, "notes": ["The gradients are for atoms at rest. Vzz is the tensor's principal value of largest size. A coupling is the size of eQVzz/h, for the isotope's tabulated quadrupole moment Q (Stone, IAEA, INDC(NDS)-0833, 2021). A site's number counts its element's sites in the structure's order.", "Spin–orbit coupling is left out, which can move the gradients at and beside I. In our tests it moved some heavy elements' by next to nothing, and Bi's in Bi₂Se₃ by over half.", "The remaining notes are on the crystal's structure and ground state.", "In our tests on five chlorides and bromides, the gap in r²SCAN with a U was up to 1.5 eV too narrow.", "r²SCAN+U+rVV10 can choose the wrong magnetic order, or give one to a crystal that really has none."], "caution": "The crystal's structure or ground state is in some doubt; see the notes after the results.", "values": {"sites": {"K": {"Vzz_1e21_V_per_m2": -0.054, "asymmetry": 0.57, "isotope": "39K", "quadrupole_coupling_size_MHz": 0.078, "highest_NQR_line_MHz": 0.041}, "Ag": {"Vzz_1e21_V_per_m2": -0.68, "asymmetry": 0.17}, "Fe": {"Vzz_1e21_V_per_m2": 0.23, "asymmetry": 0.6}, "I1": {"Vzz_1e21_V_per_m2": 31.9, "asymmetry": 0.02, "Vzz_axis": "along c (towards a neighbouring Fe)", "isotope": "127I", "quadrupole_coupling_size_MHz": 531, "highest_NQR_line_MHz": 159}, "I2": {"Vzz_1e21_V_per_m2": 30.8, "asymmetry": 0.39, "isotope": "127I", "quadrupole_coupling_size_MHz": 513, "highest_NQR_line_MHz": 150}}}, "structure": {"cell": {"a": 7.206, "c": 10.226}, "sites": [["K", "1a", 0, 0, 0], ["Ag", "1b", 0, 0, 0.5], ["Fe", "2d", "1/3", "2/3", 0.251], ["I", "2d", "1/3", "2/3", 0.0015], ["I", "6g", -0.0076, 0.3279, 0.3247]], "relaxed_in": "r²SCAN+U+rVV10 (U = 2.5 eV on Fe)", "starting_structure": "a calculated one from the Alexandria database"}, "ground_state": {"method": "r²SCAN+U+rVV10", "program": "dft", "energy_above_hull_meV_per_atom": 63, "magnetic_order": "antiferromagnetic"}, "notes_on_the_results": {"notes": ["By Löwdin's projections, I1's p orbital along the axis of Vzz holds 1.66 electrons, and the two across it 1.89 each on average; I2's p orbital along the axis of Vzz holds 1.67 electrons, and the two across it 1.88 each on average. These counts move charge from anions to cations, so they compare only between sites with like neighbours, and to about 0.03 electron. In our tests such counts followed large changes of a gradient, but not always those of about 10%.", "The gradients are those of the magnetic state, whose order, uneven filling of the orbitals or slight distortion can give a site a gradient or an asymmetry that the structure's symmetry forbids. Where it makes a site's atoms differ, the largest is given. Vzz runs from +29.4 to +30.8 at I2. An NQR line leaves out the hyperfine field of that order, which would split it.", "The remaining notes are on the crystal's structure and ground state.", "In its magnetic order, a distortion strains the crystal by up to 0.2% and shifts atoms by up to 0.02 Å, which is averaged out in the structure that is given."]}, "run_times": {"this_property": ["r²SCAN+U+rVV10 single point with electric field gradients (24 atoms, 72 k-points, spin-polarised): 2.8 min on 16 vCPUs (Intel Xeon).", "r²SCAN+U+rVV10 single point (24 atoms, 72 k-points, spin-polarised): 4.2 min on 16 vCPUs (Intel Xeon).", "Together these used 1.9 vCPU-hours."]}}